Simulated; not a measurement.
{"kind": "a ferroelectric domain wall's energy and its barrier to moving", "material": "Hf₀.₅Zr₀.₅O₂ (ordered, in planes that alternate along c)", "phase": "the polar orthorhombic phase (Pca2₁), with its long axis a, its polar and spacer layers of oxygen stacked along b, and its polar axis c. Its non-polar parent is taken as the cubic fluorite", "condition": "a bulk crystal strained across its polar axis, by +1% in both directions, with c relaxed, as in a film", "wall": "180° wall on (010), with the tetragonal pattern reversed and the polar layers in register, which is locally Pbca", "domains": "B is A under the operation (a,b,−c) about a cation's site of the cubic fluorite. The tetragonal pattern is the oxygen columns' alternating shift along a.", "route": "As the wall moves, the threefold oxygens pass through the cations' plane, into the next tetrahedron along c. A layer that is half switched shears towards the monoclinic phase, and isn't counted as a form of this wall.", "method": "Plane-wave PAW DFT at 0 K, with no applied field and no zero-point energy, in our DFT code, whose builds are named with the runs below. The main method is r²SCAN+rVV10, on whose forces the structures were relaxed. The periodic cell has 132 sites and two walls, and is 56 Å long. Its first two vectors are the single domain's, and its third was free, under that domain's own stress, so that the energies are enthalpies. The two domains were joined at a plane and relaxed, from 1 start. The learned potential PET-MAD then relaxed 15 shaken or shifted copies of one wall, and found no other low form that passed our tests, which bar a sheared one. The step is a climbing elastic band of 9 images, on which one wall moves by 5.09 Å to its next like place, everywhere at once. PET-MAD relaxed 4 starting paths, and DFT 2 of them, with steps that the potential proposed. The barrier counts from the wall's own form, and a band can pass a monoclinic layer that lies lower than its images show. For those starts and steps, a rough term for long-range electric fields was added to the potential. All that was done again in r²SCAN and PBEsol, each from its own relaxed crystal. The values in LDA and HSE06 are single points on the main method's structures, stretched to each one's own lattice, which tend to agree better than separate relaxations would. Our DFT code's energies are on a 4×4×1 k-mesh through Γ, where the relaxations had it shifted, at a cutoff of 540 eV (510 in HSE06). Its search for lower electronic states was on for each of those points, which were closed shells, without spin. A real wall moves far more easily, by small nuclei and with the help of heat.", "numerical_checks": "In a few early wurtzites and PbTiO₃, VASP's wall energies and barriers on the same structures lay within 3% of these. In 19 walls a search three times as wide changed no energy by over 0.1%, and lowered no barrier by over 3.4 mJ/m² (7%). In short cells of 17 wurtzites and PbTiO₃ the RPA's wall energies lay 3 to 14% over r²SCAN's, and its barriers within 9%. In AgI, CuI and CuBr its energies were 25 to 290% higher, and its barriers up to 41%. In nine fluorites its energies lay within 3%, but for the Pbca wall's, which were about 10 mJ/m² (35 to 71%) lower, and its barriers were up to 54% higher. In longer cells GaN's values moved by under 1%, and the energy and barrier of PbTiO₃'s 90° wall by 1.5 and 11%.", "series": ["The 180° wall on (010), with the tetragonal pattern reversed and the polar layers in register, which is locally Pbca, moving so that the threefold oxygens pass through the cations' plane, into the next tetrahedron along c, in bulk Hf₀.₅Zr₀.₅O₂ (ordered, in planes that alternate along c) that is strained across its polar axis, changing the biaxial strain"], "lab_check": "No measured wall energy, barrier or binding energy was found for HfO₂ or ZrO₂, so these values are unchecked. Of the first twelve 180° walls calculated in Hf₀.₅Zr₀.₅O₂, the main method's lowest is the one that is locally Pbca, which is the one that has been imaged (PMC8814215). That is a weak test, since earlier calculations agree. A preprint's line scans find more La at two of HfO₂'s walls than in the domains (arXiv:2603.15041), and our mark, set beforehand, was that La paired with a vacancy binds by over 0.05 eV at more than half of the walls. It does so at four of the six that were calculated, one of them by only 0.07 eV, and the other two give no binding, since the vacancy hops. That too is weak, as it tests only a sign, and our rule for telling a hop was settled after those runs.", "wall_energy_mJ_per_m2": {"r²SCAN+rVV10": -9.0, "r²SCAN": 5.1, "PBEsol": -5.0, "LDA": -16.6, "HSE06": 12.0}, "barrier_to_one_step_mJ_per_m2": {"r²SCAN+rVV10": 221.1, "r²SCAN": 229.0, "PBEsol": 216.0, "LDA": 227.5, "HSE06": 257.2}, "agreement": "The methods disagree on the sign of the wall's energy, and span 172% of the largest value. The methods agree on the sign of the barrier, and span 16% of the largest value.", "frame": "The wall lies in the xy plane, with the domain A above it and B below, and a step moves it upwards, so that B grows. From the non-polar parent, A's cations are shifted against its anions towards +x, and B's towards −x, and at a 90° wall both towards +z as well. A row is a line of atoms along x.", "in_r²SCAN+rVV10": {"single_domain": {"lattice_Å": {"a": 5.303, "b": 5.089, "c": 5.032}, "tensile_stress_GPa": {"a": 4.4, "b": 4.6, "c": 0.0}, "change_of_polarisation_as_the_wall_passes_by_Berry_phases_µC_per_cm2": 136.8}, "expansion_across_the_wall_pm": -3, "offset_of_A's_cation_lattice_from_B's_along_x_and_y_pm": [-9, 0], "rows_across_the_wall": {"columns": "element, height above the wall (Å), shift along x (Å) from the middle of its four cations in the cubic parent", "rows": ["O -7.6 0.559", "O -7.6 0.561", "O -5.1 0.000", "O -5.1 0.000", "O -2.5 0.592", "O -2.5 0.604", "O 0.0 0.014", "O 0.0 -0.014", "O 2.5 -0.604", "O 2.5 -0.592", "O 5.1 0.000", "O 5.1 0.000", "O 7.6 -0.561", "O 7.6 -0.559"]}, "bonds_and_charges": {"about": "An ion's neighbours are the counter-ions within 1.27 times the mean of its three shortest bonds.", "in_a_domain": {"O": {"least_and_most_Bader_charge": [-1.36, -1.34]}, "Hf": {"ions_by_number_of_neighbours": {"7": 2}, "shortest_mean_longest_bond_Å": [2.041, 2.154, 2.265], "least_and_most_Bader_charge": [2.73, 2.73]}, "Zr": {"ions_by_number_of_neighbours": {"7": 2}, "shortest_mean_longest_bond_Å": [2.04, 2.169, 2.274], "least_and_most_Bader_charge": [2.69, 2.69]}}, "within_2.9_Å_of_the_wall": {"O": {"least_and_most_Bader_charge": [-1.36, -1.34]}, "Hf": {"ions_by_number_of_neighbours": {"7": 2}, "shortest_mean_longest_bond_Å": [2.044, 2.151, 2.22], "least_and_most_Bader_charge": [2.73, 2.73]}, "Zr": {"ions_by_number_of_neighbours": {"7": 2}, "shortest_mean_longest_bond_Å": [2.043, 2.167, 2.234], "least_and_most_Bader_charge": [2.69, 2.69]}}, "the_same_at_the_top_of_the_step": {"Hf": {"ions_by_number_of_neighbours": {"6": 1, "7": 2}, "shortest_mean_longest_bond_Å": [2.019, 2.143, 2.229], "least_and_most_Bader_charge": [2.72, 2.73]}, "Zr": {"ions_by_number_of_neighbours": {"6": 1, "7": 2}, "shortest_mean_longest_bond_Å": [2.019, 2.158, 2.241], "least_and_most_Bader_charge": [2.68, 2.69]}, "O": {"least_and_most_Bader_charge": [-1.36, -1.34]}}}, "step": {"wall's_area_in_the_cell_Å2": 26.7, "images'_energies_meV": [0, 10, 73, 257, 368, 52, 365, 200, 41, 11, 0], "share_of_the_step's_dipole_by_formal_charges": [0.0, 0.01, 0.05, 0.16, 0.28, 0.51, 0.73, 0.88, 0.97, 0.99, 1.0], "furthest_move": "O, by 1.24 Å", "order": "The cell's 2 moving rows go partly out of step.", "field_that_would_tilt_every_image_below_the_start_to_first_order_MV_per_cm": 14.0}}, "in_r²SCAN": {"lattice_Å": {"a": 5.318, "b": 5.101, "c": 5.049}, "tensile_stress_GPa": {"a": 4.2, "b": 4.5, "c": 0.0}, "change_of_polarisation_as_the_wall_passes_by_Berry_phases_µC_per_cm2": 140.5}, "in_PBEsol": {"lattice_Å": {"a": 5.295, "b": 5.084, "c": 5.024}, "tensile_stress_GPa": {"a": 4.3, "b": 4.4, "c": 0.0}, "change_of_polarisation_as_the_wall_passes_by_Berry_phases_µC_per_cm2": 136.3}, "band_edges": {"about": "On the k-mesh, with the potentials lined up in the middles of the domains.", "r²SCAN+rVV10": {"gap_of_a_single_domain_eV": 4.495, "gap_of_the_cell_with_walls_eV": 4.433, "shifts_of_its_valence_and_conduction_edges_eV": [-0.01, -0.07]}, "HSE06": {"gap_of_a_single_domain_eV": 5.605, "gap_of_the_cell_with_walls_eV": 5.541, "shifts_of_its_valence_and_conduction_edges_eV": [-0.01, -0.07]}}, "structure_in_r²SCAN+rVV10": {"about": "The atoms within 5.5 Å of the plane where the domains were joined, in Å.", "cell": [[5.032, 0.0, 0.0], [0.0, 5.303, 0.0], [0.0, 0.0, 55.917]], "atoms": ["O 1.296 1.424 -4.885", "O 3.827 1.224 -4.886", "O 1.296 4.078 -5.270", "O 3.827 3.873 -5.268", "Hf 0.048 2.823 -3.894", "Zr 2.564 -0.171 -3.887", "O -0.629 1.941 -2.171", "O 1.878 0.659 -2.142", "O -0.616 4.593 -2.900", "O 1.889 3.313 -2.925", "Hf 0.019 0.179 -1.172", "Zr 2.534 2.474 -1.178", "O 1.267 1.385 0.211", "O 3.799 1.269 0.215", "O 1.239 3.921 -0.218", "O 3.771 4.036 -0.214", "Hf -0.013 2.830 1.169", "Zr 2.504 -0.178 1.175", "O 0.622 1.941 2.896", "O 3.150 0.660 2.922", "O 0.635 4.593 2.167", "O 3.160 3.311 2.139", "Hf -0.042 0.170 3.890", "Zr 2.474 2.480 3.884", "O 1.211 1.220 5.265", "O 3.742 1.426 5.266", "O 1.211 3.875 4.883", "O 3.742 4.075 4.882"]}, "run_times": ["r²SCAN+rVV10 relaxation of the unit cell in our DFT code, with starts or steps proposed by the learned potential PET-MAD, and its Berry phases, 2 runs (12 atoms): 55 to 118 s each on 8 vCPUs (AMD EPYC).", "r²SCAN+rVV10 relaxations and elastic bands of a clean wall in our DFT code, with starts or steps proposed by the learned potential PET-MAD and a rough term for long-range fields (132 atoms): 8,144 s on 16 vCPUs (AMD EPYC).", "r²SCAN+rVV10 single points in our DFT code, with a search for lower electronic states (132 atoms): 1,330 s on 16 vCPUs (AMD EPYC).", "LDA relaxation of the unit cell in our DFT code, with starts or steps proposed by the learned potential PET-MAD, and its Berry phases, 2 runs (12 atoms): 55 to 94 s each on 8 vCPUs (AMD EPYC).", "LDA single points in our DFT code, with a search for lower electronic states (132 atoms): 347 s on 16 vCPUs (AMD EPYC).", "HSE06 relaxation of the unit cell in our DFT code, with starts or steps proposed by the learned potential PET-MAD, 2 runs (12 atoms): 60 to 105 s each on 8 vCPUs (AMD EPYC).", "HSE06 single points in our DFT code, with a search for lower electronic states (132 atoms): 135 s on one H200.", "r²SCAN relaxation of the unit cell in our DFT code, with starts or steps proposed by the learned potential PET-MAD, and its Berry phases, 2 runs (12 atoms): 61 to 97 s each on 8 vCPUs (AMD EPYC).", "r²SCAN relaxations and elastic bands of a clean wall in our DFT code, with starts or steps proposed by the learned potential PET-MAD and a rough term for long-range fields (132 atoms): 4,985 s on 16 vCPUs (AMD EPYC).", "r²SCAN single points in our DFT code, with a search for lower electronic states (132 atoms): 1,039 s on 16 vCPUs (AMD EPYC).", "PBEsol relaxation of the unit cell in our DFT code, with starts or steps proposed by the learned potential PET-MAD, and its Berry phases, 2 runs (12 atoms): 62 to 91 s each on 8 vCPUs (AMD EPYC).", "PBEsol relaxations and elastic bands of a clean wall in our DFT code, with starts or steps proposed by the learned potential PET-MAD and a rough term for long-range fields (132 atoms): 4,295 s on 16 vCPUs (AMD EPYC).", "PBEsol single points in our DFT code, with a search for lower electronic states (132 atoms): 265 s on 16 vCPUs (AMD EPYC)."]}